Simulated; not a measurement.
{"formula": "CaNiAgGe2", "space_group": "I-4m2", "property": "optical response and colour of a metal", "method": {"name": "r²SCAN", "program": "dft", "known_error": "In our tests on 21 metals, its reflectance near 633 nm missed the measured one by 4 percentage points in the median, but by 19 to 28 in copper, TiN and AuAl₂, and in an earlier test by 38 in VN."}, "notes": ["The spectrum is that of independent particles, without local fields or spin–orbit coupling. The free electrons' damping isn't calculated, but taken as 0.1 eV. The transitions between bands are smeared by 0.1 eV, and their lifetimes, which would smooth peaks and dips, are left out.", "A reflectance is a flat surface's at normal incidence, and the colour is that of its mirror reflection in daylight. They and ε are means over polarisations. The film is free-standing and has that mean ε, and the sunlight is AM1.5G. The sphere is far smaller than the wavelength, and a value for a range is a mean over photon energy. The dip is the lowest clear local minimum from 390 to 750 nm, and its place is only rough.", "r²SCAN puts the filled d bands of Ag too high, so any transitions from them begin too low, in a true metal by some tenths of an eV.", "The lowest plasmon is taken as the first energy at which ε₁ rises through zero with an ε₂ under 2, or under 5 if that zero is sharp. The strongest peak of energy loss can lie far higher. Over 8 eV ε₁ often grazes zero, so the plasmon can be many eV wide, and another zero could have counted. Its energy hasn't been tested against measurement."], "values": {"unscreened_plasma_energy_of_free_electrons_eV": 5.16, "least_unscreened_plasma_energy_over_polarisations_eV": 4.77, "polarisation_of_plasmon_and_onset": "along c", "lowest_plasmon_eV": 13.69, "interband_onset_eV": null, "reflectance_percent": {"450 nm": 48, "550 nm": 37, "633 nm": 38, "650 nm": 40}, "permittivity_at_633_nm": {"ε1": 0.37, "ε2": 8.7}, "dip_in_reflectance": {"wavelength_nm": 580, "reflectance_percent": 35}, "interband_ε2": {"0.5 eV": 43, "0.75 eV": 25, "1 eV": 15, "1.25 eV": 11, "1.5 eV": 9.9, "2 eV": 8.5, "3 eV": 11, "5 eV": 7.5}, "colour_CIELAB": {"L*": 68, "a*": 2, "b*": -10, "C*": 11}, "sunlight_absorbed_by_an_opaque_piece_percent": 44, "daylight_through_a_10_nm_film_percent": 40, "width_of_hyperbolic_range_eV": 0.0, "absorption_of_a_small_sphere_in_water_um2_per_um3": {"400 to 700 nm": 19, "700 to 1350 nm": 9.8}, "mean_interband_ε2_from_800_to_2500_nm": 19}, "structure": {"cell": {"a": 4.225, "c": 10.275}, "sites": [["Ca", "2a", 0, 0, 0], ["Ni", "2c", 0, 0.5, 0.25], ["Ag", "2d", 0, 0.5, 0.75], ["Ge", "4e", 0, 0, 0.3792]], "relaxed_in": "r²SCAN", "starting_structure": "a calculated one from the Open Quantum Materials Database"}, "ground_state": {"method": "r²SCAN", "program": "dft", "energy_above_hull_meV_per_atom": 114, "magnetic_order": "none"}, "notes_on_the_results": {"notes": ["The free electrons' plasma energy is 5.16 eV (4.8 across c and 5.8 along c). The plasmon is given for light polarised along c, where the crystal conducts best. That polarisation's ε₁ first rises through zero at 2.01 eV, but with an ε₂ of 13 that is too damped to count as a plasmon. The lowest zero that is sharp, or has little loss, is the plasmon at 13.69 eV.", "Up to 8 eV, the mean ε₂ of the transitions between bands has a local peak of 13 at 2.7 eV. For light polarised along c, the ε₂ of the transitions between bands is already over 1 at 0.3 eV, the lowest energy that is looked at, so no onset is given. A clear window, in which it stays under 1 just above the plasmon, is looked for only where the plasmon lies under 5 eV.", "At 633 nm, by axis, ε is 0.60 + 7.0i across c and −0.09 + 12i along c. Depending on the polarisation, it reflects 34% across c and 46% along c, a contrast of 11 points by the unrounded values.", "Between 0.5 and 5 eV, a small sphere of it in water absorbs with its most prominent peak at 3.60 eV, where its cross-section for each volume is 50 μm² per μm³ and ε is −2.4 + 4.5i for the polarisation that absorbs most. The sphere's plasmon needs ε₁ near −3.5 and a small ε₂.", "From 2.35 eV to 3.84 eV, ε₁ is negative for one polarisation and positive for another, and that is the widest of several such stretches. But to count as hyperbolic it has to be larger in size than ε₂ in both, and no such range is 0.05 eV wide. Within that stretch it comes nearest at 2.65 eV, where ε is 5.9 + 12i across c and −6.5 + 14i along c."]}, "run_times": {"this_property": ["r²SCAN single point with independent-particle optics (5 atoms, 600 k-points, 77 bands, k·p interpolation between the k-points): 32 s on 4 vCPUs (AMD EPYC)."]}}